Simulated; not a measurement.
{"formula": "ThRu4As12", "space_group": "Im-3", "property": "relaxed structure and formation energy", "method": {"name": "r²SCAN", "program": "our DFT code", "known_error": "On compounds other than oxides and halides in our tests, it missed measured formation enthalpies by 0.06 eV per atom and volumes by 1.6% on average. Its competing phases and elements may have used any of our builds. Put on one zero, their energies agreed within 0.13 meV per atom in nine of ten, but about one magnetic run in fifty ended in another state."}, "notes": ["A learned potential took the relaxation's first steps, and DFT finished it. No distortion of lower symmetry was looked for, except any that an order of spins or orbitals brings, so the crystal may be unstable against one.", "The values with spin–orbit coupling rest on a further run, with no atom moved. All the others leave it out. In our tests on ThN and ThTe, the coupling raised the formation energy by 0.01 eV per atom in our DFT code, but by 0.06 and 0.03 in VASP.", "The hull is built from a list of measured and predicted phases of these elements, in the same method. Most of those were relaxed by a learned potential and then loosely by DFT, which in a few left the potential's cell as it was.", "In our tests the cohesive energies of 22 transition metals missed by 0.4 eV per atom on average, and a compound carries its elements' errors in proportion.", "In our tests the cohesive energies of Th to Cm missed by up to 1 eV per atom.", "The formation energy is relative to fcc Th, hcp Ru and black As (not its usual form).", "Our list of phases has no other structure of this formula, so none was compared.", "Thorium has no stable isotope, so this crystal is radioactive."], "caution": "Some of these results are doubtful; see the notes after them.", "structure": {"cell": {"a": 8.532}, "sites": [["Th", "2a", 0, 0, 0], ["Ru", "8c", 0.25, 0.25, 0.25], ["As", "24g", 0, 0.1494, 0.3474]], "relaxed_in": "r²SCAN", "before_relaxation": {"source": "a calculated one from the Alexandria database", "space_group": "Im-3", "cell": {"a": 8.594}, "sites": [["Th", "2a", 0, 0, 0], ["Ru", "8c", 0.25, 0.25, 0.25], ["As", "24g", 0, 0.15, 0.3467]]}}, "values": {"formation_energy_eV_per_atom": -0.552, "energy_above_hull_meV_per_atom": 0, "cohesive_energy_eV_per_atom": 4.41, "band_gap_eV": 0.36, "gap_is_direct": false, "least_direct_gap_eV": 0.72, "density_g_per_cm3": 8.21, "volume_Å3_per_atom": 18.26, "magnetic_order": "none", "formation_energy_with_spin_orbit_eV_per_atom": -0.549, "band_gap_with_spin_orbit_eV": 0.34, "least_direct_gap_with_spin_orbit_eV": 0.55, "dimensions_of_bonding": 3, "is_polar": false, "nearest_neighbours_Å": {"Ru–As": 2.44, "Th–As": 3.23}, "neighbours": {"Th": "12 As at 3.23 Å [distorted ThAs₁₂ icosahedron]", "Ru": "6 As at 2.44 Å [RuAs₆ octahedron, angles 84 to 96°]", "As": "2 Ru at 2.44 Å, 2 As at 2.55 and 2.60 Å and 1 Th at 3.23 Å"}, "shortest_distances_of_other_pairs_Å": {"Th–Ru": 3.69}, "lowest_mixture_of_other_formulas": [{"formula": "RuAs2", "space_group": "Pnnm", "share_of_atoms": 0.706, "formation_energy_eV_per_atom": -0.451, "structure_is_from": "the Materials Project"}, {"formula": "ThAs2", "space_group": "Pnma", "share_of_atoms": 0.176, "formation_energy_eV_per_atom": -1.222, "structure_is_by_analogy": true}, {"formula": "As", "share_of_atoms": 0.118}], "energy_above_that_mixture_meV_per_atom": -17}, "notes_on_the_results": {"notes": ["With a gap as narrow as this crystal's, r²SCAN can put the wrong valley lowest, as it does in Ge.", "Through its 12 As, Th shares faces with 8 Ru. Through its 6 As, Ru shares faces with 2 Th, and corners with 6 Ru (Ru–As–Ru 122°).", "The relaxed crystal is itself among the listed phases, one built by analogy with a form of CeRu₄As₁₂.", "No moments survive from a start with parallel spins.", "The band gap is indirect, from Γ to N. The least direct gap lies at Γ.", "In r²SCAN, a gap as narrow as this crystal's is often half the real one, or less."]}, "run_times": {"relaxation_and_ground_state": ["The learned potential PET-MAD, first guess at the structure, which DFT may not use (17 atoms): 11 s on 4 vCPUs (AMD EPYC).", "Our DFT code, r²SCAN single point, 6 runs (17 atoms): from 5 s (32 k-points, light settings) to 18 s (5×5×5 k-mesh) on 4 vCPUs (Intel Xeon), summing to 60 s.", "Our DFT code, r²SCAN relaxation (17 atoms, 4×4×4 k-mesh, 6 steps): 11 s on 4 vCPUs (Intel Xeon).", "Our DFT code, r²SCAN single point with band energies (17 atoms, 5×5×5 k-mesh, bands at 36 k-points): 13 s on 16 vCPUs (Intel Xeon).", "Our DFT code, r²SCAN single point with band energies (17 atoms, 5×5×5 k-mesh, bands at 10 k-points): 9 s on 4 vCPUs (Intel Xeon).", "Our DFT code, r²SCAN+SOC single point with band energies (17 atoms, 32 k-points, bands at 8 k-points): 12 s on 16 vCPUs (Intel Xeon).", "Together these used 13 vCPU-minutes."]}}